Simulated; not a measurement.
{"formula": "Cs2RaBr4", "space_group": "I-42d", "property": "electric field gradients and quadrupole couplings", "method": {"name": "r²SCAN+rVV10", "program": "dft", "known_error": "In our tests on 74 crystals, 83 quadrupole couplings of various elements lay typically 10% from the measured ones, and within 25% four times in five, though small ones can be far off."}, "notes": ["The gradients are for atoms at rest. Vzz is the tensor's principal value of largest size. A coupling is the size of eQVzz/h, for the isotope's tabulated quadrupole moment Q (Stone, IAEA, INDC(NDS)-0833, 2021).", "We haven't compared a gradient at Ra with measurement, so the known error doesn't cover it.", "The values leave out spin–orbit coupling.", "The remaining notes are on the crystal's structure and ground state.", "Nearly all the compounds of Ra from which the hull is built are copies of like elements' compounds, so a missing competing phase is likelier than usual.", "The gap of a halide in r²SCAN+rVV10 is typically 25 to 35% too narrow, by our tests."], "caution": "Some of these results are doubtful; see the notes after them.", "values": {"sites": {"Cs": {"Vzz_1e21_V_per_m2": -2.72, "asymmetry": 0.88, "isotope": "133Cs", "quadrupole_coupling_size_MHz": 0.226, "highest_NQR_line_MHz": 0.044}, "Ra": {"Vzz_1e21_V_per_m2": 9.86, "asymmetry": 0.0}, "Br": {"Vzz_1e21_V_per_m2": 5.64, "asymmetry": 0.53, "Vzz_axis": "at 37° to its shortest bond (to Ra)", "isotope": "79Br", "quadrupole_coupling_size_MHz": 42.1, "highest_NQR_line_MHz": 22.0}}}, "structure": {"cell": {"a": 10.261, "c": 10.461}, "sites": [["Cs", "8d", 0.3873, 0.25, 0.125], ["Ra", "4a", 0, 0, 0], ["Br", "16e", 0.0724, 0.1802, 0.286]], "relaxed_in": "r²SCAN+rVV10", "starting_structure": "a guess, made by putting other elements into another crystal's structure, with its cell estimated from like compounds, by learned potentials and a fit to DFT's volumes"}, "ground_state": {"method": "r²SCAN+rVV10", "program": "dft", "energy_above_hull_meV_per_atom": 16, "magnetic_order": "none"}, "notes_on_the_results": {"notes": ["By Löwdin's projections, Br's p orbital along the axis of Vzz holds 1.79 electrons, and the two across it 1.81 each on average. These counts move charge from anions to cations, so they compare only between sites with like neighbours, and to about 0.03 electron. In our tests an imbalance of under 0.2 electron followed the gradient poorly.", "Where the asymmetry is near 1, Vzz's sign and axis say little."]}, "run_times": {"this_property": ["r²SCAN+rVV10 single point with electric field gradients (14 atoms, 72 k-points): 57 s on 4 vCPUs (Intel Xeon).", "r²SCAN+rVV10 single point (14 atoms, 72 k-points): 74 s on 4 vCPUs (Intel Xeon).", "Together these used 8.7 vCPU-minutes."]}}